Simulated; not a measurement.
{"formula": "C15H13MnN2O4", "space_group": "P-1", "property": "orbital make-up of the electronic states", "method": {"name": "r²SCAN+rVV10, with Löwdin's projections of the states", "program": "our DFT code", "known_error": "In our tests on 61 crystals, our DFT code and VASP agreed within 0.05 eV on a centre and 1 point on a share nine times in ten, but another choice of orbitals often changes a share by 10 to 60% of itself, and typically moves a centre by 0.1 eV, or by 0.3 for an early metal's d and 0.7 for a metal's p."}, "notes": ["Our DFT code projects the states on free atoms' orbitals, made orthogonal by Löwdin's method, and our own script averages over energy, so counts and shares are approximate.", "A shell's centre is the mean energy of the middle 80% of its filled states, over all its element's atoms, and its marks are the means around their 10% and 90% points. Its count includes its share of the bonds, so a formally empty shell has one too.", "Energies are from the valence-band top, and states are counted down to −12 eV. A shell may have gaps between its marks, so its centre is a mean and needn't be a level. Weight in a distant band can pull a mark far out, and the centre too.", "The shares of the highest filled and the lowest empty state are means over any states that are degenerate with them. Those within 0.3 eV can differ, since a flatter band nearby can outweigh that state.", "The rest of the states lies in shells that aren't named, such as most elements' outer s, or in no orbital, as between the atoms. Most metals' empty p shells aren't projected on, so their neighbours' counts and shares take in part of that weight.", "The remaining notes are on the crystal's structure and ground state.", "In a crystal of molecules, the gap in r²SCAN+rVV10 was typically 35 to 45% narrower than by G₀W₀ in our tests."], "caution": "Some of these results are doubtful; see the notes after them.", "values": {"filled_shells": {"N 2p": {"electrons_per_atom": 3.4, "centre_eV": -5.14, "lower_mark_eV": -9.5, "upper_mark_eV": -2.8}, "H 1s": {"electrons_per_atom": 0.7, "centre_eV": -6.09, "lower_mark_eV": -10.2, "upper_mark_eV": -2.6}, "Mn 3d": {"electrons_per_atom": 5.9, "centre_eV": -1.36, "lower_mark_eV": -5.8, "upper_mark_eV": -0.1}, "C 2p": {"electrons_per_atom": 2.6, "centre_eV": -5.38, "lower_mark_eV": -9.0, "upper_mark_eV": -1.9}, "O 2p": {"electrons_per_atom": 4.4, "centre_eV": -5.61, "lower_mark_eV": -8.6, "upper_mark_eV": -1.2}}, "shares_within_0.3_eV_of_the_valence_band_top_percent": {"Mn 3d": 58, "C 2p": 23, "O 2p": 14, "H 1s": 2, "N 2p": 1, "the rest": 3}, "shares_within_0.3_eV_of_the_conduction_band_bottom_percent": {"C 2p": 71, "N 2p": 22, "Mn 3d": 2, "O 2p": 1, "the rest": 4}, "shares_of_the_highest_filled_state_percent": {"Mn 3d": 53, "C 2p": 25, "O 2p": 14, "H 1s": 4, "the rest": 4}, "shares_of_the_lowest_empty_state_percent": {"C 2p": 71, "N 2p": 20, "Mn 3d": 3, "O 2p": 1, "the rest": 4}}, "structure": {"cell": {"a": 6.725, "b": 8.151, "c": 14.07, "alpha": 74.24, "beta": 82.62, "gamma": 68.54}, "sites": [["N", "2i", 0.0774, 0.3884, 0.3464], ["N", "2i", 0.3425, 0.4591, 0.2062], ["H", "2i", 0.0346, 0.7927, 0.7941], ["H", "2i", -0.0128, 0.4261, 0.1658], ["H", "2i", 0.0166, 0.8047, 0.5492], ["H", "2i", 0.1031, 0.5982, 0.9988], ["H", "2i", 0.0772, 0.831, 0.948], ["H", "2i", 0.0946, 0.2276, 0.9518], ["H", "2i", 0.0626, 0.8998, 0.199], ["H", "2i", 0.1474, 0.1574, 0.6867], ["H", "2i", 0.3174, 0.5848, 0.4808], ["H", "2i", 0.3894, 0.2498, 0.5519], ["H", "2i", 0.3358, 0.9414, 0.0686], ["H", "2i", 0.3859, 0.3351, 0.9739], ["H", "2i", 0.3924, 0.6388, 0.8809], ["Mn", "2i", 0.317, 0.2163, 0.2798], ["C", "2i", 0.0113, 0.2619, 0.0195], ["C", "2i", 0.0409, 0.5683, 0.3079], ["C", "2i", 0.0517, 0.6605, 0.5794], ["C", "2i", 0.0795, 0.2794, 0.1772], ["C", "2i", 0.1256, 0.2993, 0.6564], ["C", "2i", 0.1915, 0.6082, 0.2289], ["C", "2i", 0.1859, 0.7831, 0.18], ["C", "2i", 0.2214, 0.5355, 0.5415], ["C", "2i", 0.2597, 0.3512, 0.5807], ["C", "2i", 0.2463, 0.0232, 0.338], ["C", "2i", 0.3381, 0.8062, 0.1066], ["C", "2i", 0.4822, 0.8431, 0.6316], ["C", "2i", 0.4937, 0.9061, 0.7985], ["C", "2i", 0.4895, 0.4832, 0.1351], ["C", "2i", 0.5067, 0.3472, 0.9162], ["O", "2i", 0.1672, 0.2421, 0.0842], ["O", "2i", 0.1944, 0.8986, 0.3738], ["O", "2i", 0.3468, 0.8985, 0.5756], ["O", "2i", 0.369, 0.9841, 0.8503]], "relaxed_in": "r²SCAN+rVV10", "starting_structure": "a measured one from the Crystallography Open Database"}, "ground_state": {"method": "r²SCAN+rVV10", "program": "our DFT code", "energy_above_hull_meV_per_atom": 277, "magnetic_order": "none"}, "notes_on_the_results": {"notes": ["What a shell has below the lowest energy that is counted, as in the 2s bands of N, O and F, is left out, so its count can be short. That limit may run through a band here, so the marks and centres of H 1s may depend on it.", "The remaining notes are on the crystal's structure and ground state.", "Its volume ends 8% smaller than in the measured structure from which it began. The calculation leaves out thermal and zero-point expansion."]}, "run_times": {"this_property": ["Our DFT code, r²SCAN+rVV10 single point with density of states (70 atoms, 48 k-points, 288-point k-mesh for the density of states): 6.2 min on 16 vCPUs (Intel Xeon)."]}}